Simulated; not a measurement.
{"material": "amorphous SiO₂/largely crystalline HfO₂ with an oxide layer of 50% La and 50% Pa", "family": "dipole layers between amorphous silica and largely crystalline hafnia", "design": {"dopant": "La", "codopant": "Pa", "share": 50}, "added_cations_1e14_per_cm2": {"La": 3.63, "Pa": 3.63}, "method": "Learned potentials made this structure. NEP89 quenched the two films, and PET-MAD relaxed them, and then, with every mass set to 25 u, melted the middle of the stack at 5000 K, held it at 3200 K for 4.5 ps, cooled it to 1400 K in 9 ps and then to 100 K, and relaxed it. r²SCAN at 500 eV (PAW, Γ point, dipole correction) then relaxed it for up to 12 steps, towards 0.12 eV/Å. Atoms tagged 0 stayed where the potentials put them, and those tagged 2 moved as one body. The undoped stacks' and crystalline oxides' values were calculated beforehand in the DFT code, with the same PAW files. A threshold shift is the vacuum step of a blank, which is the same stack with a layer of HfO₂, less this stack's.", "check_against_measurements": "This method missed its check: for six elements, differences between mean shifts were 0.32 V off, where 0.25 was allowed and predicting no change gives 0.44. That supports a large change's direction, and not its size. The other quantities are unchecked. No measured shift was compared for Pa.", "limits": "There is no silicon channel, gate metal or fixed charge, and the layer was put at the interface by hand. The potentials have no explicit long-range electrostatics. PET-MAD's energies favour large dipoles more than r²SCAN's do, so it probably exaggerates differences between layers. The slab's free faces can set its gap. The melt's height is fixed by an assumed volume for each oxide, which the added thickness mostly repeats.", "note": "This is one small glass. Its step scatters from glass to glass by 0.6 to 1.2 V, depending on the layer, so only the mean of many is a prediction. A state's shares are as the DFT code divides it among the atoms, and another division would give other shares.", "zero_of_the_shifts": "The blank only adds HfO₂ to HfO₂, which should shift nothing, yet its vacuum step lies 0.26 ± 0.05 V from that of the stack with no layer, for an unknown cause. So the zero of these shifts is unsure by about that much, and those from the blank were mostly more negative than the measured ones.", "threshold_shift_of_all_cells_V": {"mean": -0.387, "standard_error": 0.07, "cells": 128, "mean_from_the_stack_with_no_layer": -0.122}, "r2SCAN": {"vacuum_step_hafnia_less_silica_eV": -1.851, "slab_gap_eV": 3.105, "highest_filled_state_shares": {"Si": 0.0, "O": 0.85, "Hf": 0.03, "La": 0.02, "Pa": 0.1}, "lowest_empty_state_shares": {"Si": 0.0, "O": 0.09, "Hf": 0.0, "La": 0.01, "Pa": 0.9}, "threshold_shift_V": 0.157, "largest_force_left_eV_per_angstrom": 0.178, "dopants": {"La": {"effective_coordination_number": 5.8, "oxygen_bond_angstrom": 2.442, "share_of_its_oxygens_on_Si": 0.57, "share_of_its_oxygens_on_Hf": 0.29}, "Pa": {"effective_coordination_number": 5.43, "oxygen_bond_angstrom": 2.17, "share_of_its_oxygens_on_Si": 0.32, "share_of_its_oxygens_on_Hf": 0.5}}, "Si_O_Si_bridges": 39, "oxygens_on_one_Si": 18, "O_O_bonds": 0}, "structure_from_the_learned_potentials": {"cell_angstrom": [10.5, 10.5, 30.0], "elements": "Si O O O O O Si O O O O O Si Si O Si O O O Si O O O Si O Si Si Si O O Si Si O Si Si Si O O O Si Si O Si O O Si O O O O O Si O Si O O O O Si O Si O Si O O O O O O O O O O O O O O O Hf Hf O O O O O Hf Hf Hf Hf O O O O O O O Hf O Hf Hf O Hf O Hf Hf O O O O O Hf O O O O O O Hf O O O Hf O O Hf Hf O Hf O O Hf O Hf Hf O Hf O O O O O O Hf Hf O O La O O O O La La Pa Pa Pa Pa O O O O La O O O O O O", "tags": "110111110011111110000100100001110110001000001000001010101010001011100111111222121221212111212211212222212221112112122112121111122212212211122211111111111111111111111111", "positions_angstrom": [[7.015, 2.93, 12.116], [0.804, 7.367, 12.541], [5.498, 1.942, 7.984], [5.345, 7.643, 11.918], [5.943, 2.177, 11.154], [3.625, 8.193, 9.951], [2.615, 6.988, 9.583], [9.888, 4.246, 14.402], [8.62, 5.064, 6.884], [3.021, 6.167, 8.19], [3.897, 1.639, 12.778], [5.526, 5.225, 14.881], [4.999, 8.64, 10.729], [10.102, 10.237, 17.484], [6.005, 5.763, 17.496], [5.044, 8.872, 16.732], [8.41, 6.913, 11.865], [2.45, 4.68, 5.981], [6.457, 4.384, 8.213], [3.416, 8.642, 6.445], [3.221, 0.674, 7.624], [8.306, 5.726, 9.468], [1.993, 8.897, 7.241], [6.089, 3.212, 7.162], [8.351, 1.997, 12.131], [8.752, 9.887, 7.506], [2.376, 6.126, 6.675], [6.188, 8.374, 7.996], [5.011, 3.895, 6.158], [3.708, 1.608, 10.078], [1.985, 6.264, 12.433], [4.608, 1.243, 11.4], [9.232, 0.253, 6.207], [8.494, 5.486, 11.076], [0.064, 4.055, 12.969], [0.744, 7.982, 7.768], [3.233, 3.182, 7.977], [9.786, 8.64, 7.679], [1.114, 7.586, 9.304], [7.53, 5.58, 8.0], [8.826, 3.444, 6.785], [0.48, 1.343, 7.824], [0.002, 1.269, 6.264], [3.533, 9.895, 5.415], [2.545, 6.068, 10.918], [3.462, 3.5, 6.377], [7.404, 2.807, 6.314], [4.726, 8.61, 7.378], [8.807, 0.345, 8.825], [3.287, 2.171, 5.47], [3.466, 5.876, 16.459], [3.953, 1.818, 8.526], [10.085, 10.43, 12.323], [2.821, 0.724, 6.018], [3.113, 6.589, 13.566], [9.991, 2.781, 5.858], [7.264, 4.502, 11.626], [9.069, 2.975, 8.327], [5.085, 5.968, 16.228], [6.768, 6.92, 7.578], [9.789, 1.638, 8.884], [0.836, 6.633, 6.837], [9.88, 1.47, 11.899], [7.237, 9.408, 7.332], [4.925, 10.161, 11.276], [10.318, 1.768, 10.369], [9.821, 4.708, 11.633], [3.229, 7.18, 5.764], [1.272, 0.677, 5.504], [2.83, 9.483, 14.4], [0.9, 7.235, 18.572], [6.162, 8.57, 9.584], [1.044, 1.678, 20.523], [9.079, 5.317, 20.948], [6.26, 1.868, 20.726], [10.118, 5.326, 24.536], [2.061, 5.332, 24.575], [7.629, 3.584, 22.767], [2.56, 1.916, 19.183], [0.913, 0.076, 24.156], [6.392, 3.453, 18.822], [10.155, 3.576, 22.579], [2.062, 8.826, 24.575], [5.107, 7.602, 15.614], [4.862, 5.338, 24.517], [10.395, 0.014, 20.504], [3.493, 8.831, 23.041], [10.321, 3.592, 20.447], [4.969, 7.033, 20.521], [3.726, 8.814, 20.918], [4.864, 1.837, 24.519], [0.916, 10.071, 18.479], [10.155, 7.078, 22.579], [4.904, 7.083, 22.559], [6.567, 0.209, 18.908], [8.002, 2.029, 17.041], [8.746, 5.334, 23.063], [8.601, 7.007, 18.962], [8.745, 1.834, 23.063], [0.913, 7.079, 24.158], [7.631, 7.086, 22.768], [6.154, 0.086, 24.151], [4.863, 8.835, 24.515], [2.479, 8.814, 19.194], [0.914, 3.578, 24.158], [2.375, 0.078, 22.757], [4.903, 3.581, 22.562], [6.248, 8.696, 20.459], [10.397, 0.619, 16.209], [3.679, 3.614, 18.916], [6.155, 3.585, 24.15], [9.137, 0.258, 18.804], [1.085, 3.412, 18.721], [7.303, 5.336, 24.58], [1.032, 8.78, 20.669], [2.377, 3.581, 22.76], [10.118, 8.834, 24.535], [7.667, 8.974, 19.002], [3.809, 5.302, 20.959], [2.064, 1.827, 24.575], [1.011, 5.38, 20.365], [6.155, 7.086, 24.148], [8.965, 8.893, 20.781], [3.564, 7.072, 19.034], [2.783, 7.72, 15.222], [7.536, 5.148, 18.679], [9.164, 8.92, 17.215], [3.494, 1.83, 23.043], [7.305, 1.837, 24.585], [7.627, 0.087, 22.769], [5.111, 3.635, 20.433], [7.302, 8.837, 24.581], [3.493, 5.333, 23.043], [5.167, 0.115, 20.455], [2.374, 7.081, 22.756], [8.745, 8.836, 23.062], [0.92, 5.221, 16.816], [6.288, 5.532, 20.302], [4.609, 2.276, 15.51], [4.902, 0.084, 22.562], [10.122, 1.828, 24.532], [10.153, 0.074, 22.576], [10.187, 7.034, 20.399], [7.685, 1.924, 19.132], [7.854, 9.212, 13.597], [6.397, 2.985, 13.586], [3.896, 3.735, 13.87], [0.847, 7.876, 15.482], [3.604, 0.07, 19.129], [3.403, 8.78, 17.054], [1.562, 4.75, 12.901], [10.349, 3.06, 16.374], [6.761, 1.442, 15.316], [2.985, 0.871, 15.41], [9.618, 8.498, 13.216], [2.252, 5.332, 18.538], [9.877, 6.772, 16.572], [8.856, 7.055, 14.68], [3.786, 1.906, 20.896], [9.012, 1.801, 20.881], [2.359, 1.51, 17.264], [6.601, 6.89, 13.504], [5.246, 10.255, 15.969], [2.004, 2.594, 14.874], [6.148, 8.421, 17.789], [0.323, 2.463, 12.745], [8.644, 5.201, 16.919], [8.974, 3.618, 18.983]]}, "structure_after_r2SCAN": {"cell_angstrom": [10.5, 10.5, 30.0], "elements": "Si O O O O O Si O O O O O Si Si O Si O O O Si O O O Si O Si Si Si O O Si Si O Si Si Si O O O Si Si O Si O O Si O O O O O Si O Si O O O O Si O Si O Si O O O O O O O O O O O O O O O Hf Hf O O O O O Hf Hf Hf Hf O O O O O O O Hf O Hf Hf O Hf O Hf Hf O O O O O Hf O O O O O O Hf O O O Hf O O Hf Hf O Hf O O Hf O Hf Hf O Hf O O O O O O Hf Hf O O La O O O O La La Pa Pa Pa Pa O O O O La O O O O O O", "tags": "110111110011111110000100100001110110001000001000001010101010001011100111111222121221212111212211212222212221112112122112121111122212212211122211111111111111111111111111", "positions_angstrom": [[6.927, 2.887, 11.972], [0.794, 7.17, 12.425], [5.498, 1.942, 7.984], [5.319, 7.608, 11.913], [5.787, 2.176, 11.073], [3.595, 8.191, 9.966], [2.614, 6.98, 9.56], [9.938, 4.43, 14.343], [8.62, 5.064, 6.884], [3.021, 6.167, 8.19], [3.781, 1.544, 12.758], [5.794, 5.016, 15.008], [4.978, 8.611, 10.73], [10.166, 9.927, 17.105], [5.931, 5.832, 17.655], [5.01, 8.711, 16.286], [8.434, 6.826, 11.828], [2.45, 4.68, 5.981], [6.457, 4.384, 8.213], [3.416, 8.642, 6.445], [3.221, 0.674, 7.624], [8.342, 5.731, 9.428], [1.993, 8.897, 7.241], [6.089, 3.212, 7.162], [8.188, 1.844, 11.978], [8.752, 9.887, 7.506], [2.376, 6.126, 6.675], [6.188, 8.374, 7.996], [5.011, 3.895, 6.158], [3.606, 1.536, 10.053], [1.978, 6.077, 12.299], [4.506, 1.193, 11.361], [9.232, 0.253, 6.207], [8.491, 5.42, 11.007], [0.022, 4.027, 12.914], [0.744, 7.982, 7.768], [3.233, 3.182, 7.977], [9.786, 8.64, 7.679], [1.113, 7.581, 9.301], [7.53, 5.58, 8.0], [8.826, 3.444, 6.785], [0.48, 1.343, 7.824], [0.002, 1.269, 6.264], [3.533, 9.895, 5.415], [2.578, 5.96, 10.812], [3.462, 3.5, 6.377], [7.404, 2.807, 6.314], [4.726, 8.61, 7.378], [8.807, 0.345, 8.825], [3.287, 2.171, 5.47], [3.548, 5.411, 16.286], [3.953, 1.818, 8.526], [10.038, 10.369, 12.251], [2.821, 0.724, 6.018], [3.136, 6.325, 13.434], [9.991, 2.781, 5.858], [7.233, 4.441, 11.488], [9.069, 2.975, 8.327], [5.149, 5.789, 16.252], [6.768, 6.92, 7.578], [9.789, 1.638, 8.884], [0.836, 6.633, 6.837], [9.762, 1.403, 11.859], [7.237, 9.408, 7.332], [4.899, 10.13, 11.301], [10.307, 1.788, 10.384], [9.784, 4.592, 11.552], [3.229, 7.18, 5.764], [1.272, 0.677, 5.504], [2.569, 9.244, 14.084], [0.98, 6.903, 18.285], [6.144, 8.567, 9.588], [1.064, 1.314, 20.14], [8.985, 4.953, 20.451], [6.253, 1.549, 20.323], [10.096, 4.962, 24.112], [2.038, 4.968, 24.152], [7.606, 3.22, 22.344], [2.595, 1.513, 18.749], [0.89, -0.287, 23.732], [6.476, 3.207, 18.457], [10.133, 3.212, 22.155], [2.04, 8.462, 24.152], [4.984, 7.307, 15.37], [4.84, 4.974, 24.094], [10.388, -0.327, 20.106], [3.471, 8.467, 22.617], [10.39, 3.163, 20.049], [5.015, 6.631, 20.058], [3.76, 8.435, 20.53], [4.842, 1.474, 24.095], [0.943, 9.752, 18.143], [10.132, 6.714, 22.156], [4.881, 6.719, 22.135], [6.629, -0.117, 18.609], [7.979, 1.668, 16.633], [8.724, 4.97, 22.64], [8.69, 6.716, 18.563], [8.723, 1.47, 22.639], [0.891, 6.715, 23.734], [7.609, 6.722, 22.344], [6.131, -0.278, 23.727], [4.84, 8.471, 24.091], [2.491, 8.465, 18.85], [0.892, 3.214, 23.734], [2.352, -0.286, 22.334], [4.88, 3.217, 22.139], [6.244, 8.243, 19.864], [10.447, 0.319, 15.83], [3.725, 3.196, 18.482], [6.133, 3.221, 23.727], [9.176, -0.016, 18.373], [1.163, 3.012, 18.348], [7.28, 4.972, 24.156], [1.04, 8.456, 20.342], [2.355, 3.217, 22.337], [10.096, 8.47, 24.111], [7.741, 8.677, 18.513], [3.721, 4.924, 20.461], [2.042, 1.463, 24.152], [0.952, 4.985, 20.011], [6.133, 6.722, 23.724], [8.96, 8.578, 20.364], [3.556, 6.747, 18.644], [2.695, 7.579, 14.969], [7.686, 4.844, 18.63], [9.282, 8.581, 16.878], [3.472, 1.467, 22.62], [7.283, 1.473, 24.162], [7.605, -0.277, 22.345], [5.116, 3.26, 20.028], [7.28, 8.473, 24.158], [3.471, 4.969, 22.619], [5.189, -0.253, 20.068], [2.352, 6.717, 22.332], [8.723, 8.473, 22.638], [0.902, 4.903, 16.634], [6.283, 5.07, 20.174], [4.623, 2.056, 15.311], [4.879, -0.28, 22.138], [10.1, 1.464, 24.108], [10.131, -0.29, 22.153], [10.244, 6.732, 19.996], [7.687, 1.609, 18.73], [7.884, 9.143, 13.482], [6.353, 2.982, 13.454], [3.916, 3.806, 14.014], [0.752, 7.509, 15.19], [3.669, -0.308, 18.76], [3.411, 8.532, 16.745], [1.558, 4.549, 12.707], [10.303, 2.767, 16.113], [6.741, 1.15, 14.906], [2.991, 0.76, 14.904], [9.633, 8.398, 13.119], [2.319, 4.958, 18.274], [9.822, 6.337, 16.244], [8.722, 6.967, 14.536], [3.78, 1.52, 20.494], [9.007, 1.444, 20.482], [2.456, 0.995, 16.855], [6.602, 6.71, 13.442], [5.05, 9.996, 15.341], [2.007, 2.585, 14.762], [6.362, 8.448, 17.069], [0.028, 2.396, 12.889], [8.506, 4.869, 16.695], [9.075, 3.219, 18.566]]}, "run_times": ["melt and quench of 2 cells with the learned potential PET-MAD, 64 runs (168 atoms): 1,933 to 6,230 s each on 4 vCPUs (AMD EPYC, Intel Xeon).", "r²SCAN relaxation, 128 runs (168 atoms): 371 to 2,107 s each on 16 vCPUs (AMD EPYC, Intel Xeon).", "HSE06 single point, 4 runs (168 atoms): 621 to 896 s each on 16 vCPUs (AMD EPYC, Intel Xeon)."]}